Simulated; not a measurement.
{"formula": "SrPd4SbAs2", "space_group": "P4/mmm", "property": "electric field gradients and quadrupole couplings", "method": {"name": "r²SCAN", "program": "dft", "known_error": "In our tests on 74 crystals, 83 quadrupole couplings of various elements lay typically 10% from the measured ones, and within 25% four times in five, though small ones can be far off."}, "notes": ["The gradients are for atoms at rest. Vzz is the tensor's principal value of largest size. A coupling is the size of eQVzz/h, for the isotope's tabulated quadrupole moment Q (Stone, IAEA, INDC(NDS)-0833, 2021).", "Spin–orbit coupling is left out, which can move the gradients at and beside Sb. In our tests it moved some heavy elements' by next to nothing, and Bi's in Bi₂Se₃ by over half."], "caution": "Some of these results are doubtful; see the notes after them.", "values": {"sites": {"Sr": {"Vzz_1e21_V_per_m2": -1.66, "asymmetry": 0.0, "isotope": "87Sr", "quadrupole_coupling_size_MHz": 12.2, "highest_NQR_line_MHz": 2.04}, "Pd": {"Vzz_1e21_V_per_m2": null}, "Sb": {"Vzz_1e21_V_per_m2": 7.23, "asymmetry": 0.0, "isotope": "121Sb", "quadrupole_coupling_size_MHz": 94.9, "highest_NQR_line_MHz": 28.5}, "As": {"Vzz_1e21_V_per_m2": 14.2, "asymmetry": 0.0, "Vzz_axis": "along c (towards a neighbouring As)", "isotope": "75As", "quadrupole_coupling_size_MHz": 107, "highest_NQR_line_MHz": 53.5}}}, "structure": {"cell": {"a": 4.41, "c": 8.111}, "sites": [["Sr", "1a", 0, 0, 0], ["Pd", "4i", 0, 0.5, 0.3113], ["Sb", "1b", 0, 0, 0.5], ["As", "2h", 0.5, 0.5, 0.1562]], "relaxed_in": "r²SCAN", "starting_structure": "a calculated one from the Alexandria database"}, "ground_state": {"method": "r²SCAN", "program": "dft", "energy_above_hull_meV_per_atom": 30, "magnetic_order": "none"}, "notes_on_the_results": {"notes": ["In 10²¹ V/m², Vzz comes out as −4.74 (asymmetry 0.62) at Pd. That isn't given as a value, since it's what is left of large parts that cancel, on which our codes have disagreed.", "By Löwdin's projections, As's p orbital along the axis of Vzz holds 1.02 electrons, and the two across it 1.29 each on average. These counts move charge from anions to cations, so they compare only between sites with like neighbours, and to about 0.03 electron. In our tests such counts followed large changes of a gradient, but not always those of about 10%.", "At Sr and Sb, a coarser mesh of k-points may change the gradient by up to a quarter, or by 0.04 × 10²¹ V/m² where it is small."]}, "run_times": {"this_property": ["r²SCAN single point with electric field gradients (8 atoms, 2,366 k-points): 14 s on 16 vCPUs (AMD EPYC).", "r²SCAN single point with electric field gradients (8 atoms, 1,152 k-points): 25 s on 4 vCPUs (AMD EPYC).", "r²SCAN single point (8 atoms, 576 k-points): 24 s on 4 vCPUs (AMD EPYC).", "Together these used 7.0 vCPU-minutes."]}}